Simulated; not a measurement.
{"formula": "V6O7F5", "space_group": "P1", "property": "refractive index and optical absorption", "method": {"name": "r²SCAN+U by independent particles, moved to HSE06's gap, without excitons, local fields, phonons or spin–orbit coupling", "program": "dft", "known_error": "We have no test on magnets, and in our tests on 54 other crystals with direct gaps over 1.2 eV, it missed the refractive index measured below the gap by 3% on average."}, "notes": ["HSE06 can hold up moments and open a false gap in a compound that is really a metal, as many with one d electron or a mixed valence are.", "The onsets share the error of HSE06's gap. In our tests on seven magnetic oxides of Ti or V, HSE06's gap was 0.9 to 2.2 eV wider than the measured one.", "The remaining notes are on the crystal's structure and ground state.", "In our tests on oxides, the gap in r²SCAN with a U missed measured ones by 0.5 eV on average, and was about as often too wide as too narrow.", "r²SCAN+U can choose the wrong magnetic order, or give one to a crystal that really has none."], "caution": "Some of these results are doubtful; see the notes after them.", "values": {"refractive_index_at_long_wavelengths": 2.53, "electronic_permittivity": 6.41, "refractive_index_at_589_nm": 3.11, "refractive_index_at_589_nm_by_polarisation": {"at 21° from b": 2.92, "at 29° from a": 3.07, "at 34° from c": 3.38}, "birefringence_at_long_wavelengths": 0.21, "birefringence_at_589_nm": 0.466, "abbe_number": null, "onset_of_direct_absorption_at_1_per_μm_eV": 1.68, "onset_above_band_gap_eV": 0.13, "onset_of_direct_absorption_at_10_per_μm_eV": 1.81, "direct_absorption_at_589_nm_per_μm": 23, "efficiency_of_an_ideal_solar_cell_0.5_μm_thick_by_direct_absorption_percent": 26.3}, "structure": {"cell": {"a": 4.632, "b": 5.515, "c": 7.575, "alpha": 85.55, "beta": 89.88, "gamma": 88.77}, "sites": [["V", "1a", 0, 0, 0], ["V", "1a", 0.0036, 0.6543, 0.3345], ["V", "1a", 0.0254, 0.3421, 0.645], ["V", "1a", 0.4716, 0.8226, 0.6722], ["V", "1a", 0.5308, 0.1824, 0.333], ["V", "1a", 0.5613, 0.5252, 0.9808], ["O", "1a", 0.2189, 0.6383, 0.5535], ["O", "1a", 0.3091, 0.8006, 0.9059], ["O", "1a", 0.318, 0.1321, 0.5601], ["O", "1a", 0.7085, 0.2164, 0.0901], ["O", "1a", 0.7266, 0.5341, 0.7624], ["O", "1a", 0.814, 0.7112, 0.1022], ["O", "1a", 0.8144, 0.3735, 0.4218], ["F", "1a", 0.2117, 0.9686, 0.2365], ["F", "1a", 0.2162, 0.3046, 0.8904], ["F", "1a", 0.3157, 0.4724, 0.2155], ["F", "1a", 0.7131, 0.8709, 0.4405], ["F", "1a", 0.8142, 0.0331, 0.759]], "relaxed_in": "r²SCAN+U (U = 1 eV on V)", "starting_structure": "a calculated one from the Materials Project"}, "ground_state": {"method": "r²SCAN+U", "program": "dft", "energy_above_hull_meV_per_atom": 28, "magnetic_order": "ferromagnetic"}, "notes_on_the_results": {"notes": ["Every transition is moved up by 1.21 eV, which makes the least direct gap 1.68 eV, as in HSE06. The band gap in HSE06 is 1.54 eV, and without phonons nothing is absorbed between the two.", "The transition across r²SCAN+U's least direct gap, at Γ, is weak: its Kane energy 2|p|²/m is 0.03 eV, as a mean over polarisations. No transition at that point up to 3.0 eV higher has a mean Kane energy of 1 eV.", "The polarisations' onsets lie close together: their spread, from where one reaches 1 per μm to where all do, is 0.04 eV.", "Up to 9 eV, the mean ε₂, smoothed by 0.1 eV, has a peak of 7.7 at 2.5 eV.", "Light of 589 nm lies above the direct gap, so the index there is the real part of a complex one, which we haven't tested and which can change fast with the wavelength. The mean index doesn't rise from 656 nm to 486, where it is 3.24 and 2.51, so it has no Abbe number.", "Sunlight (AM1.5G) offers 27.5 mA/cm² above the band gap of 1.54 eV, of which a film 500 nm thick on a mirror, with no reflection at its front, absorbs 23.0 by direct transitions. With only the radiative loss of a perfect absorber with that gap, a film's efficiency would be 26.3%. That is as uncertain as the absorption near the edge.", "The shift exceeds the gap that it corrects, so the strength of the absorption near the edge is uncertain. Where that absorption is strong, the index is uncertain too, even at long wavelengths. In a magnet one shift for all transitions is crude, and those within an ion's own shell, which colour many such crystals, are missing."]}, "run_times": {"this_property": ["HSE06 single point with band energies (18 atoms, 40 k-points, bands at 4 k-points, spin-polarised): 1.8 min on 16 vCPUs (Intel Xeon).", "r²SCAN+U single point with independent-particle optics (18 atoms, 192 k-points, 159 bands, k·p interpolation between the k-points, spin-polarised): 3.8 min on 16 vCPUs (Intel Xeon).", "r²SCAN+U single point with independent-particle optics (18 atoms, 192 k-points, 1 k-point for the optics, 51 empty bands, spin-polarised): 4.2 min on 16 vCPUs (Intel Xeon).", "Together these used 2.6 vCPU-hours."]}}